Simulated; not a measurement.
{"formula": "BaTaSbO6", "space_group": "P-31c", "property": "large polarons", "method": {"name": "r²SCAN, by Fröhlich's model and Feynman's solution of it, from the band masses, the Born charges and the vibrations at Γ", "program": "dft", "known_error": "In our tests on six simple semiconductors and halides, the electrons' coupling lay within 20% of the value that follows from measurements in five (listed by Devreese, arXiv:cond-mat/0004497) and was half of it in CuCl (whose measured phonon we took from memory), and holes, edges of d or f bands and compounds of Pb, Bi or Po weren't tested."}, "notes": ["Spin–orbit coupling is left out. Where an edge is made of the levels of Ta or Sb, other than s levels, it can change that carrier's mass severalfold, and the other values change with the mass.", "Masses are in electron masses, at the polar phonons' energy from each band edge, and α is the Fröhlich coupling. The model leaves out short-range forces, which can trap a carrier whatever its α.", "The remaining notes are on the crystal's structure and ground state.", "In a wide-gap oxide of Ti, V, Nb, Ta, Mo or W, the gap in r²SCAN is typically 0 to 15% below the measured edge of absorption, by our tests."], "values": {"electron_frohlich_coupling": null, "electron_polaron_binding_meV": null, "electron_polaron_mass_m_e": null, "hole_frohlich_coupling": 4.44, "hole_polaron_binding_meV": 262, "hole_polaron_mass_m_e": null, "mean_longitudinal_polar_phonon_meV": 55}, "structure": {"cell": {"a": 5.363, "c": 11.422}, "sites": [["Ba", "2b", 0, 0, 0], ["Ta", "2c", "1/3", "2/3", 0.25], ["Sb", "2d", "2/3", "1/3", 0.25], ["O", "12i", -0.0006, 0.3917, 0.1524]], "relaxed_in": "r²SCAN", "starting_structure": "a calculated one from the Alexandria database"}, "ground_state": {"method": "r²SCAN", "program": "dft", "energy_above_hull_meV_per_atom": 42, "magnetic_order": "none"}, "notes_on_the_results": {"notes": ["ε∞ is 3.52 and ε₀ is 12.5, and 1/ε∞ − 1/ε₀, as a mean over directions, is 0.205. The longitudinal polar modes that screen most lie between 15 and 86 meV. One mean stands for them only roughly.", "Electrons, at Γ: by our interpolation, one of their bands is flat, or curves the other way, in some direction, so no mass is given, and the model isn't applied.", "Holes, at Γ: the conductivity mass is 2.1, and α uses ⟨√m⟩² = 1.7. Summed over the polar modes, α is 4.44, and with a mean phonon of 55 meV the length √(ħ/2mω) is 6.3 Å. The polaron is bound by 262 meV, and its mass is 6.5. Another valley at M, 0.06 eV further from the gap, is left out. By another interpolation of the bands, summed over the whole zone with any other valleys, the conductivity mass is about 2.4 instead, so the polaron's mass counts as no value.", "Each band within 0.12 eV of an edge is calculated out to 0.4 Å⁻¹ from it, and interpolated smoothly between the calculated directions. The conductivity mass is from the carriers' mean squared speed in those bands, by Boltzmann's weights. Their kT is set to two fifths of the phonons' energy, so that a parabolic band's current would be carried at that energy.", "For the coupling and the range of masses, a band is taken as a parabola in each direction, which understates α and the polaron's mass where it flattens further out. Where it doesn't reach the phonons' energy, the parabola is fitted where it comes nearest to that, and is rough. In the coupling, a split-off band counts by its Boltzmann factor at 300 K, or is left out if it's over 0.04 eV away and flat in some direction. A polaron's mass is the conductivity mass times the factor that Feynman's whole solution gives for the ellipsoid that best fits its band."]}, "run_times": {"this_property": ["r²SCAN DFPT Γ-point phonons, permittivity and Born charges with their ground state (18 atoms, 48 k-points, further k-points of its own for the field's response): 29 s on 16 vCPUs (AMD EPYC).", "r²SCAN single point with band energies (18 atoms, 48 k-points, bands at 56 k-points): 9 s on 16 vCPUs (AMD EPYC).", "r²SCAN single point with band energies, 3 runs (18 atoms, 48 k-points, bands at 6 k-points): 10 to 23 s each on 4 vCPUs, summing to 44 s.", "r²SCAN single point with band energies (18 atoms, 48 k-points, bands at 169 k-points): 63 s on 4 vCPUs (Intel Xeon).", "Together these used 17 vCPU-minutes."]}}